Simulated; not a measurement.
{"formula": "TiNiSn", "space_group": "F-43m", "property": "quasiparticle band gap", "method": {"name": "G₀W₀ from r²SCAN with the DFT code's correction for the incomplete basis, without phonons or spin–orbit coupling, but for the values that name the coupling", "program": "The DFT code, with the basis correction from", "known_error": "In our tests on 9 compounds of Fe, Co or Ni, G₀W₀ from r²SCAN with the basis correction and the self-energy's diagonal alone missed 9 measured band gaps by 0.3 eV on average (by 35% in the median) and by 0.4 at worst, and was too wide in 8 and too narrow in 1. Spin–orbit coupling was included in 7 of those tests."}, "notes": ["If the gap lies between d levels of Ni, it is among the least sure in GW, and can change by over 0.5 eV with the functional that GW starts from.", "For the gap with spin–orbit coupling, each band edge is moved as the coupling moves it in r²SCAN.", "Coordinates of k are in the reciprocal axes of the conventional cell."], "caution": "The crystal's structure or ground state is in some doubt; see the notes after the results.", "values": {"band_gap_eV": 0.62, "gap_type": "indirect", "valence_top_at": "Γ", "conduction_bottom_at": "X", "least_direct_gap_eV": 1.41, "least_direct_gap_at": "near k = (0.24, 0.17, 0)", "numerical_error_eV": 0.25, "quasiparticle_weight_at_valence_top": 0.7, "quasiparticle_weight_at_conduction_bottom": 0.69, "gap_between_the_same_states_in_r²SCAN_eV": 0.54, "gap_between_the_same_states_with_bare_exchange_eV": null, "band_gap_with_spin_orbit_eV": 0.61, "least_direct_gap_with_spin_orbit_eV": 1.39}, "structure": {"cell": {"a": 5.905}, "sites": [["Ti", "4a", 0, 0, 0], ["Ni", "4c", 0.25, 0.25, 0.25], ["Sn", "4b", 0.5, 0.5, 0.5]], "relaxed_in": "r²SCAN", "starting_structure": "a calculated one from the Materials Project"}, "ground_state": {"method": "r²SCAN", "program": "dft", "energy_above_hull_meV_per_atom": 0, "band_gap_eV": 0.54, "band_gap_with_spin_orbit_eV": 0.54, "magnetic_order": "none"}, "notes_on_the_results": {"notes": ["On 343 k-points, with the screening and the empty bands cut off at 100 eV, G₀W₀'s gap is an unconverged 0.82 eV between the final edge states. Extrapolating the mesh, from 128 and 343 points, changes that by 0.00 eV. The DFT code's own correction for the incomplete basis, taken from two further runs on that finer mesh, one without it and one with it and with the program's own choice of bands and screening cutoff, changes it by −0.20 eV. An edge lies between the mesh's points, where the correction is interpolated. The numerical error is about ±0.25 eV, mostly from the basis. The basis's share of that error isn't measured for this crystal, but is taken as 40% of the correction, and at least 0.25 eV.", "An edge lies at a k-point that only the coarser mesh has, so the gap with bare exchange isn't given.", "The compact d levels of Ni and Ti converge very slowly with the basis in GW, so where they form a band edge, the gap rests on the DFT code's correction for that basis, and may be off by a few tenths of an eV. Its accuracy isn't established for Ti, where the error may be larger.", "Spin–orbit coupling changes r²SCAN's gap by under 0.02 eV.", "As is usual, this G₀W₀ takes only the self-energy's diagonal, and linearises the quasiparticle equation. The weights Z are from the runs without the basis correction.", "The DFT code gives the quasiparticle levels and their correction for the basis, and our own scripts extrapolate them in k-points and interpolate them onto a denser mesh of k-points.", "The remaining notes are on the crystal's structure and ground state.", "Learned potentials relaxed some other structures of this formula and put them higher, and DFT didn't calculate them, so one may still be lower."]}, "run_times": {"this_property": ["G₀W₀@r²SCAN quasiparticle energies with their ground state, 2 runs (3 atoms, 139 bands, 100 eV screening cutoff): 10 s (128 k-points) and 23 s (7×7×7 k-mesh) on 4 vCPUs (AMD EPYC).", "r²SCAN single point with band energies, 2 runs (3 atoms, 432 k-points): 4 s (bands at 26 k-points) and 4 s (bands at 2 k-points) on 4 vCPUs (Intel Xeon).", "G₀W₀@r²SCAN quasiparticle energies without the basis correction, with their ground state (3 atoms, 7×7×7 k-mesh, 139 bands, 100 eV screening cutoff): 23 s on 4 vCPUs (Intel Xeon).", "G₀W₀@r²SCAN quasiparticle energies with the basis correction, with their ground state (3 atoms, 7×7×7 k-mesh, 106 bands, 100 eV screening cutoff): 27 s on 4 vCPUs (Intel Xeon).", "r²SCAN+SOC single point with band energies (3 atoms, 7×7×7 k-mesh, with a search for the band edges over many further k-points): 7 s on 4 vCPUs (Intel Xeon 6975P-C).", "Together these used 6.5 vCPU-minutes."]}}